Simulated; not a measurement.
{"formula": "ICl", "space_group": "P2_1/c", "property": "relaxed structure and ground state", "method": {"name": "BLYP", "program": "dft", "in_general": "The crystal is relaxed with density functional theory in a plane-wave PAW code, using BLYP, a GGA functional, with spin. DFT starts from a learned potential's guess (PET-MAD or PET-OMat) where that lies near the starting structure, and from the starting structure too where the guess goes far. A few collinear magnetic orders are tried wherever a moment survives, and the relaxation keeps the starting symmetry unless such an order lowers it. All this is at 0 K, for perfectly ordered crystals, without zero-point energy, spin–orbit coupling, a Hubbard U or long-range dispersion forces."}, "caution": "Some of these results are doubtful; see the notes after them.", "values": {"volume_Å3_per_atom": 147.56, "density_g_per_cm3": 0.91, "formation_energy_eV_per_atom": -0.171, "band_gap_eV": 1.9, "least_direct_gap_eV": 1.9, "magnetic_order": "none"}, "structure": {"cell": {"a": 18.924, "b": 10.387, "c": 12.169, "beta": 99.26}, "sites": [["I", "4e", 0.2267, 0.1572, 0.078], ["I", "4e", 0.2749, 0.4191, 0.8155], ["Cl", "4e", 0.1831, 0.2804, 0.3702], ["Cl", "4e", 0.3553, 0.9062, 0.2805]], "relaxed_in": "BLYP", "starting_structure": "a measured one from the Crystallography Open Database", "before_relaxation": {"space_group": "P2_1/c", "cell": {"a": 12.357, "b": 4.38, "c": 11.9, "beta": 117.45}, "sites": [["I", "4e", 0.179, 0.134, 0.091], ["I", "4e", 0.297, 0.632, 0.861], ["Cl", "4e", 0.084, 0.152, 0.378], ["Cl", "4e", 0.462, 0.642, 0.342]]}}, "measured": ["The calculation began from the structure of COD 9008992 (Wyckoff, Crystal Structures, volume 1, 1963)."], "notes_on_the_results": {"notes": ["Relaxed ICl: space group P2_1/c, 16 atoms in the primitive cell, 147.56 Å³ per atom, 0.91 g/cm³", "Neighbours: I1 has 1 Cl at 2.61 Å and 1 I at 2.99 Å (Cl–I–I 179°). I2 has 2 Cl at 2.45 and 2.85 Å and 1 I at 2.99 Å. Cl1 has 2 I at 2.61 and 2.85 Å (107° apart). Cl2 has 1 I at 2.45 Å.", "The strongest bonds, judged by their lengths, form chains, and the shortest contact between those is Cl–Cl at 6.90 Å.", "DFT ends in this structure from the starting structure.", "Formation energy: −0.171 eV per atom, from solid I₂ (space group Cmce) and Cl₂ molecules.", "Magnetism: no moments survive from a start with parallel spins.", "Band gap (BLYP): 1.90 eV, direct, at Γ. The valence bands are as high at the zone-boundary point k = (0.5, 0, 0), to within 0.01 eV. Here k is in the reciprocal axes of the conventional cell."], "on_the_method": {"caveats": ["Its layers, chains or molecules are all but unbound in this functional, so its volume probably depends on where the relaxation stopped."]}}, "run_times": {"this_calculation": ["BLYP single point, 2 runs (16 atoms, spin-polarised): 11 s (18 k-points) and 12 s (24 k-points) on 4 vCPUs (AMD EPYC).", "BLYP relaxation, unconverged (16 atoms, 18 k-points, 30 steps): 3.6 min on 4 vCPUs (AMD EPYC).", "BLYP relaxation, 6 runs (16 atoms): from 9 s (9 k-points, 2 steps) to 95 s (8 k-points, 22 steps) on 16 vCPUs, summing to 2.8 min.", "BLYP relaxation (16 atoms, 15 k-points, 18 steps): 52 s on 4 vCPUs (AMD EPYC).", "BLYP single point with band energies, 2 runs (16 atoms, 9 k-points, bands at 22 k-points): 19 to 21 s each on 16 vCPUs (AMD EPYC).", "Together these used 74 vCPU-minutes."]}}